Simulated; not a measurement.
{"formula": "Ti5TaAl4", "space_group": "P4/mmm", "property": "orbital make-up of the electronic states", "method": {"name": "r²SCAN, with Löwdin's projections of the states", "program": "our DFT code", "known_error": "In our tests on 61 crystals, our DFT code and VASP agreed within 0.05 eV on a centre and 1 point on a share nine times in ten, but another choice of orbitals often changes a share by 10 to 60% of itself, and typically moves a centre by 0.1 eV, or by 0.3 for an early metal's d and 0.7 for a metal's p."}, "notes": ["Our DFT code projects the states on free atoms' orbitals, made orthogonal by Löwdin's method, and our own script averages over energy, so counts and shares are approximate.", "A shell's centre is the mean energy of the middle 80% of its filled states, over all its element's atoms, and its marks are the means around their 10% and 90% points. Its count includes its share of the bonds, so a formally empty shell has one too.", "Energies are from the Fermi level, and states are counted down to −17 eV. A shell may have gaps between its marks, so its centre is a mean and needn't be a level. Weight in a distant band can pull a mark far out, and the centre too.", "Densities of states are of both spins, and are converged to about 5%, except beside narrow peaks and in dips. Those at the Fermi level are averaged over about 0.1 eV, so beside a steep edge they take in its tail.", "The rest of the states lies in shells that aren't named, such as most elements' outer s, or in no orbital, as between the atoms. Most metals' empty p shells aren't projected on, so their neighbours' counts and shares take in part of that weight.", "These states are calculated without spin–orbit coupling, which would split Ta 5d.", "The remaining notes are on the crystal's structure and ground state.", "r²SCAN can give a metal moments that are too large, or that the real one lacks, and can choose the wrong order."], "caution": "The crystal's structure or ground state is in some doubt; see the notes after the results.", "values": {"filled_shells": {"Ti 3d": {"electrons_per_atom": 3.0, "centre_eV": -1.5, "lower_mark_eV": -3.9, "upper_mark_eV": -0.3}, "Ta 5d": {"electrons_per_atom": 4.2, "centre_eV": -1.39, "lower_mark_eV": -3.2, "upper_mark_eV": -0.3}, "Al 3p": {"electrons_per_atom": 2.4, "centre_eV": -2.97, "lower_mark_eV": -6.2, "upper_mark_eV": -0.9}}, "states_at_the_fermi_level_per_eV_per_atom": 0.61, "mean_states_per_eV_per_atom_in_ranges_from_the_fermi_level": {"−1.5 to 0 eV": 0.91, "−0.3 to 0 eV": 0.7, "0 to 0.3 eV": 0.66, "0 to 1.5 eV": 1.01}, "shares_at_the_fermi_level_percent": {"Ti 3d": 69, "Ta 5d": 14, "Al 3p": 11, "the rest": 6}, "states_at_the_fermi_level_per_eV_per_atom_of_its_element": {"Ti 3d": 0.83, "Ta 5d": 0.86, "Al 3p": 0.17}}, "structure": {"cell": {"a": 3.333, "c": 14.855}, "sites": [["Ti", "1a", 0, 0, 0], ["Ti", "2g", 0, 0, 0.1953], ["Ti", "2g", 0, 0, 0.3973], ["Ta", "1d", 0.5, 0.5, 0.5], ["Al", "2h", 0.5, 0.5, 0.0975], ["Al", "2h", 0.5, 0.5, 0.297]], "relaxed_in": "r²SCAN", "starting_structure": "a calculated one from the Alexandria database"}, "ground_state": {"method": "r²SCAN", "program": "our DFT code", "energy_above_hull_meV_per_atom": 89, "magnetic_order": "ferrimagnetic", "kind_of_order_is_decided_in_this_method": false}, "notes_on_the_results": {"notes": ["Within 1.5 eV of the Fermi level the density of states, per eV and atom and averaged over about 0.1 eV, is highest (1.29) at +1.40 eV. Within 1.5 eV of the Fermi level it is lowest (0.61) at the Fermi level.", "The remaining notes are on the crystal's structure and ground state.", "The magnetic order is undecided, since the lowest states are too close to rank with confidence."]}, "run_times": {"this_property": ["Our DFT code, r²SCAN single point with density of states (10 atoms, 363 k-points, 2,000-point k-mesh for the density of states, spin-polarised): 29 s on 16 vCPUs (AMD EPYC)."]}}